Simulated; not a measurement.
{"formula": "Tm(OH)2Cl", "space_group": "P2_1/m", "property": "surface energy and band edges", "of": {"face": "(1 0 -1)", "termination": "Cl (out of OCl), with Tm at 1.86 Å, O (out of OCl) at 1.98 Å and H at 2.65 Å beneath it as cut"}, "method": {"name": "r²SCAN+rVV10 on a slab, with HSE06 for the band edges that are marked so", "program": "our DFT code", "known_error": "In our tests on ten faces, ionisation energies were on average 0.4 eV off in HSE06 and 0.8 in r²SCAN, and up to 1.1 and 1.7 too low (MgO), and seven faces' affinities 0.3 and 0.4 eV off on average, and up to 0.9 and 1.2; the surface energy is untested."}, "notes": ["The band edges are the crystal's own, and leave out the face's states in the gap.", "Layers, chains or molecules can stay where the learned potential left them, with forces under the limit, so the outer atoms' moves are unsure.", "The cut isn't flat, but goes round some atoms.", "The cut breaks 7.4 Tm–O (2.33 Å) bonds per nm², besides 22.3 H–Cl (2.46 Å) contacts, for the two new faces together.", "The band edges leave out the 4f levels of Tm, which may really lie in the gap and set the ionisation energy or the affinity.", "The slab is bare and stoichiometric. A learned potential (PET-OMat) chose its cut and starting positions, from which r²SCAN+rVV10 relaxed it, with its middle held. A reconstruction may have been missed.", "The remaining notes are on the crystal's structure and ground state.", "Tm is calculated as trivalent, with its 4f electrons held in the core, so their moment and levels are left out. Its PAW file is pslibrary's, regenerated with an added f projector that was set by agreement with VASP.", "Tm's empty 4f level may really lie below the conduction band, and narrow the gap.", "The gap in r²SCAN+rVV10 is usually too narrow, unless a real 4f level lies inside it."], "values": {"surface_energy_J_per_m2": 0.84, "ionisation_energy_eV": 8.87, "electron_affinity_eV": 3.6, "ionisation_energy_hse06_eV": 9.5, "electron_affinity_hse06_eV": 3.23, "gap_at_face_eV": 4.73, "filled_surface_states_above_valence_top_eV": 0.44, "empty_surface_states_below_conduction_bottom_eV": 0.1, "tensile_surface_stress_averaged_over_directions_N_per_m": 0.8, "outer_atoms_move_out_from_slab_middle_A": {"Cl": -0.04}}, "structure": {"cell": {"a": 6.102, "b": 3.512, "c": 6.523, "beta": 105.54}, "sites": [["Tm", "2e", 0.2183, 0.25, 0.3917], ["O", "2e", 0.0454, 0.25, 0.6603], ["O", "2e", 0.6048, 0.25, 0.408], ["H", "2e", 0.1375, 0.25, 0.8066], ["H", "2e", 0.6255, 0.25, 0.2658], ["Cl", "2e", 0.7281, 0.25, 0.9256]], "relaxed_in": "r²SCAN+rVV10", "starting_structure": "a measured one from the Crystallography Open Database", "slab": {"atoms": 48, "thickness_A": 20.1, "surface_cell": {"a": 3.51, "b": 7.65, "gamma": 90.0}}}, "ground_state": {"method": "r²SCAN+rVV10", "program": "our DFT code", "energy_above_hull_meV_per_atom": 0, "magnetic_order_without_4f_moments": "none"}, "notes_on_the_results": {"notes": ["Another cut of this face gives 0.65 J/m²."]}, "run_times": {"this_property": ["The learned potential PET-OMat, first guess at the structure, which DFT may not use (12 atoms): 8 s on 4 vCPUs (Intel Xeon).", "The learned potential PET-OMat, screening and relaxations of candidate slabs, 3 runs (at most 128 atoms): from 63 s (1 face) to 6.1 min (13 faces) on 16 vCPUs, summing to 9.1 min.", "Our DFT code, r²SCAN+rVV10 relaxation in a fixed cell, 8 runs (15 k-points, cell with vacuum): from 10 s (24 atoms, 6 steps) to 23 s (48 atoms, 7 steps) on 16 vCPUs (AMD EPYC), summing to 2.1 min.", "Our DFT code, r²SCAN+rVV10 single point, 8 runs (cell with vacuum): from 6 s (24 atoms, 24 k-points) to 15 s (48 atoms, 18 k-points) on 16 vCPUs (AMD EPYC), summing to 90 s.", "Our DFT code, r²SCAN+rVV10 single point, 7 runs: from 8 s (12 atoms, 90 k-points) to 27 s (36 atoms, 8 k-points, cell with vacuum) on 4 vCPUs (AMD EPYC), summing to 1.7 min.", "Our DFT code, r²SCAN+rVV10 single point with band energies, 4 runs (bands at 28 k-points, cell with vacuum): from 17 s (36 atoms, 24 k-points) to 27 s (48 atoms, 18 k-points) on 16 vCPUs (AMD EPYC), summing to 93 s.", "Our DFT code, r²SCAN+rVV10 single point with band energies, 2 runs (12 atoms, bands at 1 k-point): 6 s (48 k-points) and 7 s (50 k-points) on 4 vCPUs (AMD EPYC).", "Our DFT code, HSE06 single point, 5 runs: from 18 s (12 atoms, 48 k-points) to 3.2 min (36 atoms, 8 k-points, cell with vacuum) on 16 vCPUs (AMD EPYC), summing to 8.7 min.", "Together these used 6.3 vCPU-hours.", "These runs were for 4 cuts of its faces together."]}}